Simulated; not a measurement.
{"material": "amorphous SiO₂/largely crystalline HfO₂ with an oxide layer of 75% Sr and 25% Tc", "family": "dipole layers between amorphous silica and largely crystalline hafnia", "design": {"dopant": "Tc", "codopant": "Sr", "share": 75}, "added_cations_1e14_per_cm2": {"Sr": 5.44, "Tc": 1.81}, "method": "Learned potentials made this structure. NEP89 quenched the two films, and PET-MAD relaxed them, and then, with every mass set to 25 u, melted the middle of the stack at 5000 K, held it at 3200 K for 4.5 ps, cooled it to 1400 K in 9 ps and then to 100 K, and relaxed it. r²SCAN at 500 eV (PAW, Γ point, dipole correction) then relaxed it for up to 12 steps, towards 0.12 eV/Å. Atoms tagged 0 stayed where the potentials put them, and those tagged 2 moved as one body. The undoped stacks' and crystalline oxides' values were calculated beforehand in the DFT code, with the same PAW files. A threshold shift is the vacuum step of a blank, which is the same stack with a layer of HfO₂, less this stack's. In trials with Tc alone, no chain of bonds joined the silica to the hafnia in 8 of 11 cells. The shift of such a cell is that of two separate faces with the oxide between them, and not of a bonded gate stack.", "check_against_measurements": "This method missed its check: for six elements, differences between mean shifts were 0.32 V off, where 0.25 was allowed and predicting no change gives 0.44. That supports a large change's direction, and not its size. The other quantities are unchecked. Measured with Sr alone, in other stacks: the most negative of five caps of unknown dose (Kirsch et al., Applied Physics Letters, 2008), whose shifts were 0.25 to 0.6 V in size (Sivasubramani et al., VLSI Symposium 2007). No measured shift was compared for Tc.", "limits": "There is no silicon channel, gate metal or fixed charge, and the layer was put at the interface by hand. The potentials have no explicit long-range electrostatics. PET-MAD's energies favour large dipoles more than r²SCAN's do, so it probably exaggerates differences between layers. The slab's free faces can set its gap. The melt's height is fixed by an assumed volume for each oxide, which the added thickness mostly repeats.", "note": "This is one small glass. Its step scatters from glass to glass by 0.6 to 1.2 V, depending on the layer, so only the mean of many is a prediction. A state's shares are as the DFT code divides it among the atoms, and another division would give other shares.", "zero_of_the_shifts": "The blank only adds HfO₂ to HfO₂, which should shift nothing, yet its vacuum step lies 0.26 ± 0.05 V from that of the stack with no layer, for an unknown cause. So the zero of these shifts is unsure by about that much, and those from the blank were mostly more negative than the measured ones.", "threshold_shift_of_all_cells_V": {"mean": -0.883, "standard_error": 0.09, "cells": 110, "mean_from_the_stack_with_no_layer": -0.602}, "left_out_of_the_mean_because": "the gap was under 0.2 eV", "r2SCAN": {"vacuum_step_hafnia_less_silica_eV": 2.283, "slab_gap_eV": 0.154, "highest_filled_state_shares": {"O": 0.95, "Si": 0.0, "Hf": 0.04, "Sr": 0.0, "Tc": 0.0}, "lowest_empty_state_shares": {"O": 0.52, "Si": 0.01, "Hf": 0.0, "Sr": 0.0, "Tc": 0.47}, "threshold_shift_V": -3.985, "largest_force_left_eV_per_angstrom": 0.123, "dopants": {"Sr": {"effective_coordination_number": 4.76, "oxygen_bond_angstrom": 2.49, "share_of_its_oxygens_on_Si": 0.33, "share_of_its_oxygens_on_Hf": 0.42}, "Tc": {"effective_coordination_number": 3.82, "oxygen_bond_angstrom": 1.711, "share_of_its_oxygens_on_Si": 0.12, "share_of_its_oxygens_on_Hf": 0.12}}, "Si_O_Si_bridges": 45, "oxygens_on_one_Si": 6, "O_O_bonds": 0}, "structure_from_the_learned_potentials": {"cell_angstrom": [10.5, 10.5, 30.0], "elements": "O O O O O Si Si Si Si O Si Si O O O O O O O O Si Si O O Si Si O O O O Si O O Si Si O O Si O O Si Si Si Si O Si O O O O O O Si Si O O O Si O O O O O Si O O O O O Si O O Hf O Hf Hf Hf Hf O O O O O O O O O O O Hf O O O O O O O O O O O O O O Hf Hf Hf O O O O O Hf Hf Hf O O O O O Hf Hf Hf Hf Hf Hf O Hf O Hf Hf O O O O O Hf Hf O O Hf O O O O O Sr Sr Sr O O Sr O O O Sr O O O Sr O O O Tc Tc", "tags": "011010011110010011100101011000111100001111111011100001110000000000111001221111211121211221222121121212211212212121211212122122221122111121222112111111111111111111111", "positions_angstrom": [[1.5, 6.109, 8.654], [0.105, 1.768, 11.491], [9.804, 9.932, 12.294], [9.453, 1.032, 5.327], [1.926, 10.347, 13.5], [4.208, 8.184, 6.332], [9.647, 2.476, 6.122], [9.521, 6.134, 13.768], [2.566, 8.118, 10.715], [3.516, 9.459, 10.542], [7.425, 3.878, 9.53], [3.072, 6.487, 8.521], [7.533, 4.379, 8.024], [9.633, 5.233, 12.33], [8.498, 3.562, 5.709], [2.8, 2.696, 7.646], [2.181, 1.674, 9.899], [0.906, 4.057, 10.569], [6.206, 5.609, 12.826], [9.347, 2.106, 7.685], [7.524, 4.675, 6.437], [10.022, 4.863, 10.834], [7.769, 8.031, 7.766], [4.093, 4.477, 11.615], [6.704, 9.218, 7.796], [0.334, 7.12, 8.996], [9.087, 5.127, 14.941], [3.265, 4.152, 5.562], [8.193, 6.123, 6.053], [9.105, 8.671, 5.526], [1.424, 2.574, 11.022], [6.068, 2.912, 12.182], [9.235, 0.324, 9.796], [6.62, 1.74, 11.223], [9.963, 10.041, 5.839], [0.976, 9.902, 5.319], [5.645, 8.907, 6.611], [2.952, 1.328, 8.511], [5.552, 0.505, 11.152], [2.373, 2.723, 12.318], [5.678, 4.499, 11.846], [2.0, 6.824, 13.581], [9.421, 0.712, 11.339], [3.123, 4.11, 12.902], [9.831, 6.318, 10.024], [2.338, 2.895, 6.09], [7.999, 1.231, 11.876], [3.459, 6.912, 10.044], [6.436, 4.862, 10.382], [3.351, 7.867, 7.686], [0.69, 3.065, 5.958], [9.98, 10.101, 7.461], [4.397, 5.188, 6.2], [4.833, 10.178, 9.93], [5.926, 9.141, 9.273], [3.489, 0.54, 15.869], [5.934, 4.643, 5.997], [2.359, 10.478, 5.934], [3.961, 5.355, 7.769], [3.424, 9.337, 5.512], [2.252, 0.192, 7.566], [2.692, 1.472, 5.34], [4.458, 0.77, 8.775], [8.807, 7.499, 6.659], [10.143, 7.243, 7.522], [4.354, 6.725, 5.585], [1.132, 8.292, 9.844], [8.875, 3.899, 10.219], [6.87, 2.357, 9.729], [9.003, 0.622, 8.242], [7.481, 0.161, 7.813], [2.261, 7.81, 12.246], [3.936, 5.031, 24.252], [5.086, 3.28, 24.677], [0.324, 10.469, 19.253], [5.479, 3.416, 19.202], [0.492, 6.635, 19.193], [2.712, 1.612, 17.296], [10.336, 3.29, 24.681], [1.492, 10.357, 17.65], [4.539, 8.498, 19.075], [9.246, 3.317, 20.838], [2.644, 3.288, 24.628], [9.581, 1.691, 18.849], [5.407, 5.031, 22.863], [6.738, 3.338, 21.01], [10.136, 8.547, 19.197], [5.406, 8.533, 22.86], [10.333, 10.289, 24.676], [8.386, 8.458, 20.538], [7.891, 10.287, 24.626], [7.933, 8.537, 22.669], [5.407, 1.534, 22.858], [3.995, 0.706, 19.247], [2.642, 10.284, 24.623], [9.13, 10.381, 20.634], [1.45, 2.948, 16.588], [2.686, 1.54, 22.668], [10.314, 1.432, 14.321], [2.684, 8.538, 22.664], [4.212, 3.05, 17.692], [5.084, 10.283, 24.673], [5.081, 6.781, 24.675], [6.87, 4.92, 18.849], [5.718, 6.894, 18.877], [1.272, 10.289, 23.15], [2.835, 1.527, 20.627], [7.935, 5.035, 22.671], [10.332, 6.786, 24.677], [7.161, 8.539, 18.943], [7.89, 6.79, 24.626], [6.778, 6.754, 20.924], [6.525, 3.284, 23.151], [8.067, 1.616, 20.491], [1.275, 3.29, 23.152], [6.595, 10.323, 21.004], [9.327, 6.689, 20.702], [7.936, 1.539, 22.67], [6.639, 1.637, 19.02], [7.894, 3.287, 24.628], [2.856, 4.962, 20.588], [3.934, 8.532, 24.249], [9.184, 8.536, 24.254], [8.108, 5.071, 20.487], [6.521, 6.783, 23.152], [9.188, 5.036, 24.255], [2.64, 6.788, 24.619], [3.94, 1.533, 24.252], [1.607, 6.572, 20.898], [0.222, 3.34, 19.471], [6.523, 10.285, 23.151], [0.156, 8.538, 22.864], [4.409, 5.457, 19.476], [4.048, 3.178, 20.63], [1.642, 7.006, 17.702], [1.706, 4.716, 18.993], [9.188, 1.538, 24.255], [5.691, 10.121, 19.238], [0.158, 1.542, 22.864], [2.685, 5.033, 22.666], [1.27, 6.787, 23.148], [9.666, 4.976, 18.83], [1.503, 3.296, 21.109], [0.156, 5.037, 22.862], [7.709, 8.616, 15.834], [2.963, 7.092, 14.794], [9.664, 3.11, 16.178], [4.091, 1.285, 13.83], [3.103, 8.653, 16.819], [8.15, 0.895, 16.026], [0.419, 6.946, 13.935], [7.495, 7.08, 11.417], [8.373, 7.228, 13.484], [1.614, 1.862, 19.11], [5.814, 10.213, 17.063], [6.757, 6.238, 15.152], [3.882, 3.688, 14.215], [1.46, 10.484, 20.933], [10.437, 9.348, 15.133], [2.982, 5.105, 16.723], [5.288, 6.659, 16.988], [6.186, 10.367, 14.296], [2.049, 5.289, 12.998], [6.998, 10.153, 15.804], [0.264, 10.362, 13.857]]}, "structure_after_r2SCAN": {"cell_angstrom": [10.5, 10.5, 30.0], "elements": "O O O O O Si Si Si Si O Si Si O O O O O O O O Si Si O O Si Si O O O O Si O O Si Si O O Si O O Si Si Si Si O Si O O O O O O Si Si O O O Si O O O O O Si O O O O O Si O O Hf O Hf Hf Hf Hf O O O O O O O O O O O Hf O O O O O O O O O O O O O O Hf Hf Hf O O O O O Hf Hf Hf O O O O O Hf Hf Hf Hf Hf Hf O Hf O Hf Hf O O O O O Hf Hf O O Hf O O O O O Sr Sr Sr O O Sr O O O Sr O O O Sr O O O Tc Tc", "tags": "011010011110010011100101011000111100001111111011100001110000000000111001221111211121211221222121121212211212212121211212122122221122111121222112111111111111111111111", "positions_angstrom": [[1.5, 6.109, 8.654], [0.105, 1.869, 11.442], [10.009, 9.997, 12.274], [9.453, 1.032, 5.327], [2.298, 10.588, 13.003], [4.208, 8.184, 6.332], [9.647, 2.476, 6.122], [9.505, 6.057, 13.782], [2.532, 8.169, 10.679], [3.536, 9.468, 10.519], [7.493, 3.889, 9.539], [3.072, 6.487, 8.521], [7.533, 4.379, 8.024], [9.64, 5.186, 12.312], [8.498, 3.562, 5.709], [2.8, 2.696, 7.646], [2.173, 1.682, 9.88], [0.958, 4.118, 10.503], [6.195, 5.656, 12.81], [9.347, 2.106, 7.685], [7.524, 4.675, 6.437], [10.061, 4.891, 10.819], [7.769, 8.031, 7.766], [4.181, 4.469, 11.406], [6.704, 9.218, 7.796], [0.344, 7.138, 8.99], [9.016, 5.027, 14.898], [3.265, 4.152, 5.562], [8.193, 6.123, 6.053], [9.105, 8.671, 5.526], [1.45, 2.641, 10.988], [6.166, 2.933, 12.163], [9.264, 0.319, 9.791], [6.69, 1.743, 11.217], [9.963, 10.041, 5.839], [0.976, 9.902, 5.319], [5.645, 8.907, 6.611], [2.952, 1.328, 8.511], [5.597, 0.53, 11.119], [2.42, 2.823, 12.251], [5.73, 4.519, 11.835], [1.982, 6.869, 13.505], [9.493, 0.731, 11.338], [3.217, 4.214, 12.735], [9.862, 6.366, 10.042], [2.338, 2.895, 6.09], [8.044, 1.175, 11.877], [3.432, 6.942, 10.042], [6.554, 4.887, 10.399], [3.351, 7.867, 7.686], [0.69, 3.065, 5.958], [9.98, 10.101, 7.461], [4.397, 5.188, 6.2], [4.85, 10.193, 9.934], [5.924, 9.146, 9.258], [3.455, 0.758, 15.728], [5.934, 4.643, 5.997], [2.359, 10.478, 5.934], [3.961, 5.355, 7.769], [3.424, 9.337, 5.512], [2.252, 0.192, 7.566], [2.692, 1.472, 5.34], [4.458, 0.77, 8.775], [8.807, 7.499, 6.659], [10.143, 7.243, 7.522], [4.354, 6.725, 5.585], [1.15, 8.358, 9.737], [8.975, 3.907, 10.129], [6.956, 2.357, 9.723], [9.003, 0.622, 8.242], [7.481, 0.161, 7.813], [2.077, 7.92, 12.179], [3.785, 5.436, 24.01], [4.935, 3.685, 24.435], [0.183, 10.863, 19.019], [5.366, 3.835, 18.982], [0.326, 7.033, 18.974], [2.683, 1.944, 17.096], [10.185, 3.695, 24.439], [1.311, 10.768, 17.366], [4.413, 8.933, 18.791], [9.106, 3.698, 20.624], [2.493, 3.693, 24.386], [9.464, 2.116, 18.55], [5.256, 5.436, 22.621], [6.598, 3.747, 20.746], [9.987, 8.954, 18.967], [5.255, 8.938, 22.619], [10.182, 10.694, 24.434], [8.257, 8.872, 20.323], [7.74, 10.692, 24.384], [7.782, 8.942, 22.427], [5.256, 1.94, 22.616], [3.86, 1.105, 18.982], [2.491, 10.69, 24.382], [9.001, 10.811, 20.37], [1.523, 3.247, 16.197], [2.535, 1.945, 22.427], [10.724, 1.452, 14.245], [2.533, 8.944, 22.422], [4.174, 3.418, 17.416], [4.932, 10.689, 24.432], [4.93, 7.187, 24.434], [6.741, 5.336, 18.582], [5.583, 7.313, 18.684], [1.121, 10.695, 22.909], [2.696, 1.936, 20.388], [7.784, 5.441, 22.429], [10.181, 7.191, 24.435], [7.033, 8.956, 18.723], [7.739, 7.195, 24.385], [6.634, 7.152, 20.656], [6.374, 3.689, 22.909], [7.918, 2.025, 20.271], [1.124, 3.695, 22.911], [6.449, 10.747, 20.743], [9.188, 7.106, 20.497], [7.785, 1.944, 22.428], [6.519, 2.042, 18.758], [7.742, 3.692, 24.386], [2.708, 5.358, 20.363], [3.783, 8.938, 24.007], [9.034, 8.942, 24.012], [7.977, 5.483, 20.264], [6.37, 7.188, 22.91], [9.037, 5.441, 24.013], [2.489, 7.194, 24.378], [3.788, 1.938, 24.01], [1.477, 6.977, 20.633], [0.076, 3.745, 19.275], [6.372, 10.69, 22.909], [0.005, 8.944, 22.622], [4.251, 5.87, 19.227], [3.904, 3.584, 20.357], [1.43, 7.38, 17.435], [1.556, 5.099, 18.755], [9.037, 1.944, 24.014], [5.591, 10.549, 18.972], [0.007, 1.947, 22.623], [2.534, 5.438, 22.425], [1.119, 7.192, 22.906], [9.51, 5.381, 18.661], [1.375, 3.686, 20.864], [0.005, 5.443, 22.62], [7.669, 8.6, 15.777], [2.99, 7.225, 14.641], [9.719, 2.987, 16.049], [4.296, 1.462, 13.813], [2.974, 8.954, 16.656], [8.37, 0.814, 15.572], [0.435, 6.794, 13.971], [7.457, 7.176, 11.512], [8.411, 7.2, 13.498], [1.503, 2.291, 18.828], [5.95, 10.578, 16.768], [6.714, 6.177, 15.253], [4.096, 3.867, 13.985], [1.328, 10.897, 20.658], [11.225, 9.358, 14.918], [2.863, 5.464, 16.64], [5.17, 7.042, 16.786], [6.262, 10.292, 14.039], [2.166, 5.409, 12.781], [7.094, 10.172, 15.553], [0.734, 10.45, 13.66]]}, "run_times": ["melt and quench of 2 cells with the learned potential PET-MAD, 64 runs (165 atoms): 2,570 to 5,866 s each on 4 vCPUs (AMD EPYC, Intel Xeon).", "r²SCAN relaxation, 127 runs (165 atoms): 171 to 1,228 s each on 16 vCPUs (AMD EPYC, Intel Xeon).", "HSE06 single point, 4 runs (165 atoms): 699 to 2,235 s each on 16 vCPUs (AMD EPYC, Intel Xeon)."]}